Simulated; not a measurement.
{"formula": "NaInSn2Br6", "space_group": "P1", "property": "effective masses", "method": {"name": "r²SCAN+rVV10 without spin–orbit coupling or phonons, as the bare bands' conductivity masses, averaged over each edge's carriers at 300 K", "program": "The DFT code and BoltzTraP2 26.3.1", "known_error": "In our tests against HSE06 with spin–orbit coupling, r²SCAN's mean masses were 8% off for the electrons of 12 semiconductors and 13% off for the holes of nine, which were mostly too light."}, "notes": ["A carrier's mass is the harmonic mean over directions.", "The distance to the next band is the least at one k-point, among the states within 0.1 eV of the edge.", "Spin–orbit coupling on its heavy atoms can change the masses markedly.", "Coordinates of k are in the reciprocal axes of the conventional cell.", "The remaining notes are on the crystal's structure and ground state.", "The gap of a halide in r²SCAN+rVV10 is typically 25 to 35% too narrow, by our tests."], "caution": "The crystal's structure or ground state is in some doubt; see the notes after the results.", "values": {"electron_mass_mₑ": 0.91, "electron_masses_by_direction_mₑ": {"at 20° from [101]": 0.52, "at 12° from [11−1]": 1.1, "at 5° from [1−1−1]": 2.4}, "electron_density_of_states_mass_mₑ": 1.2, "effective_density_of_conduction_states_at_300_K_per_cm3": 3.4e+19, "conduction_bottom_at": "zone-boundary point k = (0.5, 0, 0.5)", "distance_to_the_next_conduction_band_eV": 0.33, "hole_mass_mₑ": 2.5, "hole_masses_by_direction_mₑ": {"at 21° from [1−10]": 1.8, "at 12° from [110]": 2.2, "at 19° from the normal to the ab plane": 4.7}, "hole_density_of_states_mass_mₑ": 3.8, "effective_density_of_valence_states_at_300_K_per_cm3": 1.9e+20, "valence_top_at": "near k = (0.4, 0.32, 0.69)", "distance_to_the_next_valence_band_eV": 0.09}, "structure": {"cell": {"a": 6.966, "b": 8.202, "c": 7.146, "alpha": 67.89, "beta": 66.8, "gamma": 68.21}, "sites": [["Na", "1a", 0, 0, 0], ["In", "1a", 0.5668, 0.509, 0.4239], ["Sn", "1a", 0.3346, 0.285, 0.0817], ["Sn", "1a", 0.816, 0.8052, 0.6329], ["Br", "1a", 0.1613, 0.7141, 0.778], ["Br", "1a", 0.0856, 0.6337, 0.3357], ["Br", "1a", 0.341, 0.1879, 0.754], ["Br", "1a", 0.5712, 0.9388, 0.2216], ["Br", "1a", 0.7209, 0.3819, 0.8468], ["Br", "1a", 0.9314, 0.1207, 0.3714]], "relaxed_in": "r²SCAN+rVV10", "starting_structure": "a calculated one from the Alexandria database"}, "ground_state": {"method": "r²SCAN+rVV10", "program": "dft", "energy_above_hull_meV_per_atom": 49, "magnetic_order": "none"}, "notes_on_the_results": {"notes": ["The remaining notes are on the crystal's structure and ground state.", "The crystal's relaxation moved far from the starting structure."]}, "run_times": {"this_property": ["r²SCAN+rVV10 single point with band energies, 5 runs (10 atoms, 36 k-points): from 12 s (bands at 92 k-points) to 26 s (bands at 320 k-points) on 16 vCPUs, summing to 1.7 min.", "r²SCAN+rVV10 single point with band energies (10 atoms, 36 k-points, bands at 1 k-point): 12 s on 4 vCPUs (Intel Xeon).", "BoltzTraP2, band interpolation and Boltzmann transport (10 atoms, 4 bands, 614 irreducible k-points): 7 s on 4 vCPUs (Intel Xeon).", "Together these used 28 vCPU-minutes."]}}